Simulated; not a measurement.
{"formula": "FeWO4", "space_group": "P2/c", "property": "relaxed structure and ground state", "method": {"name": "vdW-DF-cx", "program": "VASP 6.6.1", "in_general": "The crystal is relaxed with density functional theory in VASP, a plane-wave PAW code, using vdW-DF-cx, a nonlocal van der Waals functional, with spin. DFT starts from a learned potential's guess (PET-MAD or PET-OMat) where that lies near the starting structure, and from the starting structure too where the guess goes far. A few collinear magnetic orders are tried wherever a moment survives, and the relaxation keeps the starting symmetry unless such an order lowers it. All this is at 0 K, for perfectly ordered crystals, without zero-point energy, spin–orbit coupling or a Hubbard U. VASP gives the energies, forces and stresses, and our own optimiser moves the atoms and the cell, with the stress corrected for the finite cutoff.", "caveats": ["This functional's exchange is a GGA's, which makes a magnetic insulator's gap far too narrow, or closes it. In our test rev-vdW-DF2 gave NiCl₂ 1.0 eV, where HSE06 gave 4.2.", "The ground state's runs didn't search the filling of the open d or f shell, so a state of lower energy, perhaps with a gap, may have been missed."]}, "notes": ["This functional's exchange is a GGA's, which makes a magnetic insulator's gap far too narrow, or closes it. In our test rev-vdW-DF2 gave NiCl₂ 1.0 eV, where HSE06 gave 4.2."], "structure": {"cell": {"a": 4.652, "b": 5.665, "c": 4.931, "beta": 89.3}, "sites": [["Fe", "2e", 0, 0.1497, 0.25], ["W", "2f", 0.5, 0.6731, 0.25], ["O", "4g", 0.2428, 0.1264, 0.5983], ["O", "4g", 0.2778, 0.388, 0.0747]], "relaxed_in": "vdW-DF-cx", "starting_structure": "a measured one from the Crystallography Open Database", "before_relaxation": {"space_group": "P2/c", "cell": {"a": 4.73, "b": 5.703, "c": 4.952, "beta": 90}, "sites": [["Fe", "2e", 0, 0.1744, 0.25], ["W", "2f", 0.5, 0.6799, 0.25], ["O", "4g", 0.2462, 0.1256, 0.6096], ["O", "4g", 0.2841, 0.395, 0.066]]}}, "values": {"volume_Å3_per_atom": 10.83, "density_g_per_cm3": 7.76, "formation_energy_eV_per_atom": -1.859, "band_gap_eV": 0.0, "magnetic_order": "antiferromagnetic", "net_spin_moment_μB_per_formula_unit": 0.0, "largest_atomic_spin_moment_μB": 3.26}, "measured": ["Measured at an unlisted temperature: a = 4.730 Å, b = 5.703 Å, c = 4.952 Å and β = 90.00° (Zeitschrift für Kristallographie 124, 192, 1967; COD 9008124). The relaxed volume is 2.7% smaller. In the measured cell, the relaxed fractional coordinates put every atom within 0.15 Å of its measured place."], "notes_on_the_results": {"notes": ["Relaxed FeWO₄: space group P2/c, 12 atoms in the primitive cell, 10.83 Å³ per atom, 7.76 g/cm³", "Neighbours: Fe has 6 O (2 at 2.05, 2 at 2.06 and 2 at 2.07 Å) [FeO₆ octahedron, angles 81 to 98°]. W has 6 O (2 at 1.82, 2 at 1.93 and 2 at 2.11 Å) [WO₆ octahedron, uneven bonds, angles 77 to 103°]. O1 has 1 W at 1.82 Å and 2 Fe at 2.06 and 2.07 Å. O2 has 2 W at 1.93 and 2.11 Å and 1 Fe at 2.05 Å. The shortest Fe–Fe distance is 2.99 Å, W–W 3.15 Å and Fe–W 3.52 Å.", "Formation energy: −1.859 eV per atom, from ferromagnetic bcc Fe (space group Im-3m), bcc W (space group Im-3m) and O₂ molecules.", "Magnetism: antiferromagnetic, with no net moment. Spins are parallel out to 2.99 Å, and opposed in all of the Fe–Fe pairs at 4.65 Å and in none at 4.67 Å. The spins form alternating (100) layers, 4.7 Å apart. The moments within atomic spheres, whose radii are about 0.4 of each atom's shortest bond and so grow with it, are Fe ±3.26, O1 ±0.05 μB.", "This is the lowest state found from 13 collinear starts. On the structure relaxed from parallel spins, rougher runs with fewer k-points give the states these energies in meV per Fe, by the share of Fe–Fe pairs that are opposed: this order (none at 3.02 Å, half at 4.65 Å, all at 5.52 Å and none at 5.67 Å), −9.9; none at 3.02 Å, all at 4.65 Å, all at 5.52 Å and all at 5.67 Å, −5.1; none at 3.02 Å, half at 4.65 Å, none at 5.52 Å and all at 5.67 Å, −1.5; parallel, 0; all at 3.02 Å, half at 4.65 Å, all at 5.52 Å and none at 5.67 Å, +87. With each relaxed and with the full k-points, this state lies 11.5 meV per Fe below parallel spins. The list leaves out further states, from +36 up.", "Band gap (vdW-DF-cx): none, or under 0.05 eV, as the valence and conduction bands touch or nearly do. They are at most 0.01 eV apart, and the search goes no further. The density of states at the Fermi level, averaged over about 0.1 eV, is 0.32 per eV per atom."]}, "run_times": {"this_calculation": ["VASP, vdW-DF-cx single point, 9 runs (12 atoms): from 81 s (36 k-points, spin-polarised, light settings) to 11 min (360 k-points, spin-polarised) on 16 vCPUs, summing to 35 min.", "VASP, vdW-DF-cx single point, 12 runs (24 atoms, spin-polarised): from 3.0 min (48 k-points, light settings) to 13 min (180 k-points) on 32 vCPUs, summing to 62 min.", "The learned potential PET-OMat, finite-difference Hessian to precondition DFT's relaxation, 5 runs: from 7 s (12 atoms) to 11 s (24 atoms) on 4 vCPUs (AMD EPYC), summing to 44 s.", "VASP, vdW-DF-cx relaxation, 3 runs (12 atoms): from 5.4 min (160 k-points, 3 steps) to 18 min (144 k-points, spin-polarised, 5 steps) on 16 vCPUs, summing to 39 min.", "VASP, vdW-DF-cx relaxation, 2 runs (24 atoms, spin-polarised): 27 min (72 k-points, 4 steps) and 48 min (90 k-points, 6 steps) on 32 vCPUs (AMD EPYC).", "VASP, vdW-DF-cx single point with band energies (24 atoms, 180 k-points, bands at 163 k-points, spin-polarised): 44 min on 32 vCPUs (AMD EPYC).", "Together these used 116 vCPU-hours."]}}